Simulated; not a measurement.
{"formula": "La2Au4ZnBi", "space_group": "P-3m1", "property": "Mössbauer parameters", "of": {"nucleus": "197Au"}, "method": {"name": "r²SCAN", "program": "dft", "known_error": "Those of linear gold(I) were 11 to 38% too small, and those of square-planar gold(III) up to 1.9 mm/s off, most of all where the measured one is near zero."}, "notes": ["Spin–orbit coupling is left out, which can move the gradients at and beside Au and Bi. In our tests it moved some heavy elements' by next to nothing, and Bi's in Bi₂Se₃ by over half.", "The line was fitted to shifts from −1.47 to +2.45 mm/s, so one outside that range may be further off."], "values": {"sites": {"Au1": {"isomer_shift_mm_per_s": null, "quadrupole_splitting_mm_per_s": -1.18, "Vzz_1e21_V_per_m2": -11.1, "asymmetry": 0, "Vzz_axis": "along c (towards a neighbouring Au)"}, "Au2": {"isomer_shift_mm_per_s": null, "quadrupole_splitting_mm_per_s": 0.17, "Vzz_1e21_V_per_m2": 1.59, "asymmetry": 0, "Vzz_axis": "along c (along its bonds to Au and La)"}}}, "structure": {"cell": {"a": 4.775, "c": 9.738}, "sites": [["La", "2d", "1/3", "2/3", 0.248], ["Au", "2d", "1/3", "2/3", 0.6276], ["Au", "2d", "1/3", "2/3", 0.9319], ["Zn", "1a", 0, 0, 0], ["Bi", "1b", 0, 0, 0.5]], "relaxed_in": "r²SCAN", "starting_structure": "a calculated one from the Open Quantum Materials Database"}, "ground_state": {"method": "r²SCAN", "program": "dft", "energy_above_hull_meV_per_atom": 68, "magnetic_order": "none"}, "notes_on_the_results": {"notes": ["The parameters are for atoms at rest. Velocities are for the γ ray of 77.3 keV. The splitting has the sign of eQVzz, for the ground level's tabulated quadrupole moment Q of +547 mb (Stone, IAEA, INDC(NDS)-0833, 2021). A site's number counts its element's sites in the structure's order.", "At Au1 the isomer shift comes out as +5.83 mm/s.", "At Au2 the isomer shift comes out as +3.90 mm/s.", "By Löwdin's projections in the DFT code, Au1's d orbitals hold 9.62 electrons, and dxy + dx²−y² − (dxz + dyz)/2 − dz² is −0.03, with z along the axis of Vzz; Au2's d orbitals hold 9.67 electrons, and dxy + dx²−y² − (dxz + dyz)/2 − dz² is +0.02, with z along the axis of Vzz. These counts move charge from anions to cations, so they compare only between sites with like neighbours, and to about 0.03 electron. A positive imbalance makes Vzz more positive, but uneven p orbitals, which aren't counted, often outweigh it.", "The isomer shift is against a source in Pt, from the density at the nucleus by a straight line that is fitted to the measured shifts of 12 sites. It misses those by nearly a fifth of their range, so the shift isn't given as a value."]}, "run_times": {"this_property": ["r²SCAN single point with electric field gradients (8 atoms, 2,601 k-points): 68 s on 4 vCPUs (Intel Xeon).", "r²SCAN single point with electric field gradients on a coarser k-mesh as a check (8 atoms, 1,125 k-points): 54 s on 4 vCPUs (Intel Xeon).", "r²SCAN single point (8 atoms, 540 k-points): 24 s on 4 vCPUs (AMD EPYC).", "Together these used 9.7 vCPU-minutes."]}}